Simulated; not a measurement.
{"formula": "Ni14PtAu", "space_group": "Amm2", "property": "Mössbauer parameters", "of": {"nucleus": "197Au"}, "method": {"name": "r²SCAN", "program": "dft", "known_error": "Those of linear gold(I) were 11 to 38% too small, and those of square-planar gold(III) up to 1.9 mm/s off, most of all where the measured one is near zero. These runs use the DFT code's usual PAW data, as the ground state did."}, "notes": ["The hyperfine field rests on the calculated magnetic order, leaves out its orbital and dipolar parts, which can be as large, and isn't given as a value. It has hardly been tested at this nucleus, and may be several times off.", "Spin–orbit coupling is left out, which can move the gradients at and beside Pt and Au. In our tests it moved some heavy elements' by next to nothing, and Bi's in Bi₂Se₃ by over half.", "The gradients are those of the magnetic state, whose order, uneven filling of the orbitals or slight distortion can give a site a gradient or an asymmetry that the structure's symmetry forbids.", "The line was fitted to shifts from −1.47 to +2.45 mm/s, so one outside that range may be further off.", "The remaining notes are on the crystal's structure and ground state.", "r²SCAN can give a metal moments that are too large, or that the real one lacks, and can choose the wrong order."], "values": {"sites": {"Au": {"isomer_shift_mm_per_s": null, "quadrupole_splitting_mm_per_s": -1.35, "Vzz_1e21_V_per_m2": -12.4, "asymmetry": 0.43, "Vzz_axis": "along b (towards a neighbouring Pt)", "contact_hyperfine_field_T": null}}}, "structure": {"cell": {"a": 8.228, "b": 5.132, "c": 8.696}, "sites": [["Ni", "2a", 0, 0, 0], ["Ni", "2a", 0, 0, 0.5005], ["Ni", "4c", 0.24, 0, 0.1653], ["Ni", "4c", 0.2435, 0, 0.6663], ["Ni", "4d", 0, 0.2488, 0.7493], ["Ni", "4e", 0.5, 0.2497, 0.587], ["Ni", "8f", 0.2375, 0.2483, 0.9208], ["Pt", "2b", 0.5, 0, 0.8379], ["Au", "2b", 0.5, 0, 0.3373]], "relaxed_in": "r²SCAN", "starting_structure": "a calculated one from the Alexandria database"}, "ground_state": {"method": "r²SCAN", "program": "dft", "energy_above_hull_meV_per_atom": 79, "magnetic_order": "ferromagnetic"}, "notes_on_the_results": {"notes": ["The parameters are for atoms at rest. Velocities are for the γ ray of 77.3 keV. The splitting has the sign of eQVzz, for the ground level's tabulated quadrupole moment Q of +547 mb (Stone, IAEA, INDC(NDS)-0833, 2021).", "At Au the isomer shift comes out as +3.68 mm/s.", "At Au, a coarser mesh of k-points changes the quadrupole splitting by 0.07 mm/s.", "At Au the calculation gives a contact hyperfine field of −40.9 T, counted as positive along the crystal's net spin moment.", "By Löwdin's projections in the DFT code, Au's d orbitals hold 9.60 electrons, and dxy + dx²−y² − (dxz + dyz)/2 − dz² is +0.04, with z along the axis of Vzz. These counts move charge from anions to cations, so they compare only between sites with like neighbours, and to about 0.03 electron. A positive imbalance makes Vzz more positive, but uneven p orbitals, which aren't counted, often outweigh it.", "The isomer shift is against a source in Pt, from the density at the nucleus by a straight line that is fitted to the measured shifts of 12 sites. It misses those by nearly a fifth of their range, so the shift isn't given as a value."]}, "run_times": {"this_property": ["r²SCAN single point with electric field gradients (16 atoms, 1,024 k-points, spin-polarised): 8.3 min on 16 vCPUs (Intel Xeon).", "r²SCAN single point with electric field gradients on a coarser k-mesh as a check (16 atoms, 500 k-points, spin-polarised): 3.8 min on 16 vCPUs (Intel Xeon).", "r²SCAN single point (16 atoms, 1,200 k-points, spin-polarised): 16 min on 16 vCPUs (Intel Xeon).", "Together these used 7.4 vCPU-hours."]}}